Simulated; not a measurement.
{"material": "amorphous Ti₀.₉Mg₀.₁O₁.₉ on InP", "family": "amorphous insulators on silicon, germanium and other cubic channels", "design": {"channel": "InP", "host": "Ti", "guest": "Mg", "share": 0.1, "nitrogen": 0}, "what": "one cell of amorphous Ti₀.₉Mg₀.₁O₁.₉", "formula": "Mg4Ti33O70", "method": "Quenched from the melt with the learned potential PET-MAD, which also gave the vibrations, and relaxed with its cell in r²SCAN (our DFT code). The gap with vibrations is from one snapshot, so its difference from the gap at rest is noisy. A gap is at Γ. It passes over one filled level for every 20 anions, and up to as many empty ones that are spread over fewer than ten atoms. The number of empty levels that are passed over is 2 in r²SCAN, 2 in HSE06, and in dielectric-dependent PBE0 2 at rest and 1 in the snapshot. So those four gaps may not all end on the same level. With 1 empty level passed over in each, and the same filled ones, the gaps would be 3.32, 4.52, 5.12 and 5.16 eV. Our DFT code is version 0.2.0, and VASP is version 6.6.1, in our patched build r10. PET-MAD gives forces in two ways, as the gradient of its energy and by a quicker direct prediction, which needn't agree with it. This cell was quenched with the gradient, and the glasses in the method's own check against measurements with the direct forces. The optical permittivity is from r²SCAN in VASP.", "check_against_measurements": {"summary": "This method failed its check, against internal photoemission from one group on 12 channels and photoemission from seven groups on silicon. Between channels, a change in the insulator's conduction edge over the channel's valence edge was 0.68 eV off (root mean square), where 0.5 was allowed and predicting no change gives 0.70. A change of insulator was 0.69 eV off for electrons, against 0.64, and 0.87 for holes, against 0.92. Without silica, both were about twice as far off as predicting no change. Against internal photoemission, the conduction edges of insulators other than silica lay 0.5 eV too low on silicon, on average, and 0.5 eV too high on germanium. Barriers for holes were 0.7 eV too high on average, and Al₂O₃'s and HfO₂'s on silicon 0.9 to 2.3 eV too high. Nine of the alloy channels weren't compared, SiGe among them. The channel's gap, which the barrier for electrons subtracts, is unchecked, as are the density, the permittivity and the bonds.", "properties": {}}, "caveats": ["By our own rule, a cell is partly crystallised if its cations' strongest Bragg peak is over half a perfect crystal's. Glassy ones have 0.15 to 0.4 of it, and some lie between.", "The hybrid's gaps of these glasses can miss those of real films by about 2 eV either way. Silica's is 9.9 eV against a measured 8.9 (Afanas'ev and Stesmans, 2000)."], "quench_ps": 13.8, "partly_crystallised": false, "density_g_cm3": 3.301, "optical_permittivity_zz": 4.302, "gap_ev": {"r2scan": 3.451, "hse06": 4.629, "dielectric_dependent_pbe0": 5.229, "dielectric_dependent_pbe0_with_vibrations": 5.164}, "cations": {"Mg": {"anions_around": 5.0, "median_bond_angstrom": 2.04}, "Ti": {"anions_around": 5.394, "median_bond_angstrom": 1.92}}, "largest_force_left_ev_angstrom": 0.039, "structure_from_learned_potential": {"lattice_angstrom": [[11.268, 0.0, 0.0], [0.0, 11.268, 0.0], [0.0, 0.0, 11.268]], "sites_fractional": [["O", 0.4527, 0.0624, 0.3652], ["O", 0.1289, 0.5012, 0.2464], ["O", 0.8676, 0.3214, 0.8683], ["O", 0.0824, 0.6354, 0.7762], ["O", 0.8626, 0.68, 0.6191], ["O", 0.5131, 0.9821, 0.8105], ["Ti", 0.5011, 0.2105, 0.4052], ["Ti", 0.4167, 0.7222, 0.9886], ["Ti", 0.8329, 0.9602, 0.7803], ["O", 0.329, 0.3971, 0.8305], ["Ti", 0.8378, 0.55, 0.5236], ["O", 0.7378, 0.0743, 0.8517], ["O", 0.4477, 0.53, 0.3189], ["Ti", 0.0799, 0.0026, 0.8724], ["Ti", 0.1817, 0.1439, 0.653], ["O", 0.1823, 0.0395, 0.533], ["Ti", 0.0979, 0.5153, 0.8801], ["O", 0.8429, 0.848, 0.4305], ["O", 0.0698, 0.2025, 0.1127], ["O", 0.7189, 0.649, 0.4445], ["Ti", 0.839, 0.4326, 0.9776], ["Ti", 0.3799, 0.6752, 0.2376], ["Ti", 0.5202, 0.09, 0.1717], ["O", 0.0653, 0.2436, 0.594], ["O", 0.6975, 0.3756, 0.0662], ["O", 0.5939, 0.8659, 0.5037], ["Ti", 0.4713, 0.7628, 0.6017], ["O", 0.4535, 0.4002, 0.0603], ["O", 0.0716, 0.8708, 0.4433], ["O", 0.2316, 0.9973, 0.7444], ["Mg", 0.6828, 0.7024, 0.8478], ["O", 0.436, 0.8002, 0.1321], ["O", 0.4413, 0.6285, 0.5338], ["O", 0.4493, 0.4082, 0.6159], ["Ti", 0.1273, 0.856, 0.2946], ["O", 0.5825, 0.7764, 0.9736], ["Ti", 0.8755, 0.736, 0.3156], ["O", 0.3236, 0.8292, 0.9193], ["O", 0.9475, 0.6054, 0.3852], ["Mg", 0.9759, 0.7603, 0.7381], ["O", 0.9621, 0.537, 0.9596], ["O", 0.3926, 0.3262, 0.4028], ["O", 0.4136, 0.1782, 0.866], ["Ti", 0.2403, 0.9009, 0.5997], ["Ti", 0.4162, 0.2973, 0.7425], ["Ti", 0.1157, 0.3535, 0.1604], ["Mg", 0.4099, 0.3673, 0.2278], ["O", 0.6951, 0.457, 0.2893], ["O", 0.7401, 0.7142, 0.2249], ["O", 0.3352, 0.607, 0.0992], ["Ti", 0.5672, 0.1141, 0.86], ["O", 0.481, 0.5732, 0.918], ["Ti", 0.3359, 0.4743, 0.9704], ["Ti", 0.2124, 0.7469, 0.8059], ["O", 0.3786, 0.083, 0.1151], ["O", 0.6225, 0.7336, 0.6801], ["O", 0.8216, 0.8105, 0.8228], ["O", 0.953, 0.4313, 0.5149], ["O", 0.2581, 0.2789, 0.1889], ["O", 0.5161, 0.7457, 0.3221], ["O", 0.6197, 0.223, 0.5102], ["O", 0.9286, 0.0118, 0.933], ["Ti", 0.2049, 0.117, 0.131], ["Ti", 0.3817, 0.4768, 0.4892], ["O", 0.3247, 0.2125, 0.6412], ["O", 0.7204, 0.5453, 0.9246], ["O", 0.0925, 0.8393, 0.8713], ["O", 0.8, 0.1594, 0.1406], ["Ti", 0.6228, 0.8066, 0.1326], ["O", 0.7856, 0.9345, 0.6187], ["Ti", 0.5899, 0.4992, 0.0245], ["Ti", 0.0824, 0.4822, 0.3952], ["O", 0.7253, 0.4569, 0.5963], ["O", 0.0763, 0.1607, 0.798], ["O", 0.7454, 0.9071, 0.0801], ["O", 0.0624, 0.3188, 0.3512], ["O", 0.2508, 0.7484, 0.2959], ["O", 0.604, 0.097, 0.0284], ["O", 0.581, 0.944, 0.2313], ["Ti", 0.6254, 0.5907, 0.3071], ["O", 0.5505, 0.238, 0.2489], ["O", 0.912, 0.384, 0.1362], ["Ti", 0.9762, 0.2784, 0.7448], ["O", 0.5911, 0.2602, 0.7548], ["Ti", 0.7858, 0.3136, 0.2059], ["O", 0.1772, 0.426, 0.0159], ["O", 0.0664, 0.4043, 0.769], ["O", 0.9813, 0.9638, 0.6994], ["O", 0.992, 0.7973, 0.2255], ["O", 0.9379, 0.09, 0.459], ["Ti", 0.4978, 0.8986, 0.3826], ["Ti", 0.6921, 0.3027, 0.6293], ["Ti", 0.9517, 0.2628, 0.4592], ["Ti", 0.9472, 0.9539, 0.5235], ["O", 0.1689, 0.999, 0.2347], ["Mg", 0.3472, 0.0051, 0.8834], ["O", 0.1936, 0.0425, 0.98], ["O", 0.3504, 0.7885, 0.7031], ["O", 0.8257, 0.2788, 0.3606], ["O", 0.8422, 0.2461, 0.6354], ["O", 0.5769, 0.6103, 0.1402], ["O", 0.3717, 0.8666, 0.4921], ["Ti", 0.7795, 0.0522, 0.025], ["O", 0.2207, 0.4963, 0.4816], ["Ti", 0.7333, 0.7862, 0.5667], ["O", 0.2554, 0.6116, 0.8941], ["O", 0.1385, 0.7932, 0.6472]]}, "structure_after_r2scan": {"lattice_angstrom": [[11.179, 0.012, 0.318], [0.012, 11.355, -0.038], [0.318, -0.038, 11.092]], "sites_fractional": [["O", 0.4457, 0.0636, 0.3794], ["O", 0.1319, 0.5041, 0.2408], ["O", 0.8779, 0.311, 0.8755], ["O", 0.0619, 0.6449, 0.809], ["O", 0.8554, 0.6791, 0.6199], ["O", 0.5241, 0.9707, 0.8274], ["Ti", 0.4636, 0.2119, 0.4433], ["Ti", 0.4271, 0.7241, 0.9852], ["Ti", 0.8344, 0.9607, 0.7826], ["O", 0.3484, 0.388, 0.8251], ["Ti", 0.8335, 0.5503, 0.5217], ["O", 0.7385, 0.0802, 0.8494], ["O", 0.4417, 0.5324, 0.319], ["Ti", 0.0844, 0.0119, 0.8709], ["Ti", 0.1973, 0.1436, 0.6343], ["O", 0.1916, 0.04, 0.5174], ["Ti", 0.0963, 0.5138, 0.8886], ["O", 0.8456, 0.8489, 0.4282], ["O", 0.0696, 0.2017, 0.111], ["O", 0.7162, 0.6563, 0.4451], ["Ti", 0.8409, 0.4225, 0.9866], ["Ti", 0.3816, 0.676, 0.2356], ["Ti", 0.519, 0.0993, 0.1893], ["O", 0.0812, 0.2485, 0.5839], ["O", 0.6934, 0.3766, 0.0773], ["O", 0.5911, 0.8676, 0.5062], ["Ti", 0.4687, 0.7601, 0.6011], ["O", 0.4521, 0.4033, 0.0569], ["O", 0.0777, 0.8695, 0.4561], ["O", 0.2308, 0.9976, 0.7299], ["Mg", 0.6894, 0.6906, 0.841], ["O", 0.4419, 0.8026, 0.1323], ["O", 0.4427, 0.6234, 0.5384], ["O", 0.4502, 0.3975, 0.5981], ["Ti", 0.1286, 0.8579, 0.2968], ["O", 0.5949, 0.7731, 0.9719], ["Ti", 0.8743, 0.7351, 0.3114], ["O", 0.3216, 0.8205, 0.9213], ["O", 0.9427, 0.6041, 0.3806], ["Mg", 0.9729, 0.7584, 0.7295], ["O", 0.9635, 0.5253, 0.988], ["O", 0.3652, 0.3314, 0.3996], ["O", 0.4099, 0.1639, 0.8422], ["Ti", 0.2278, 0.8935, 0.5891], ["Ti", 0.431, 0.2892, 0.7282], ["Ti", 0.1141, 0.3498, 0.1639], ["Mg", 0.4093, 0.36, 0.2269], ["O", 0.6908, 0.4615, 0.301], ["O", 0.7415, 0.7181, 0.2212], ["O", 0.3383, 0.6139, 0.0927], ["Ti", 0.5666, 0.1095, 0.8653], ["O", 0.4897, 0.5768, 0.912], ["Ti", 0.3393, 0.4756, 0.9624], ["Ti", 0.206, 0.744, 0.8111], ["O", 0.3792, 0.0897, 0.1311], ["O", 0.6166, 0.734, 0.6825], ["O", 0.8211, 0.8116, 0.8228], ["O", 0.9529, 0.4373, 0.5213], ["O", 0.2553, 0.2778, 0.1862], ["O", 0.5158, 0.7474, 0.3225], ["O", 0.6069, 0.2178, 0.5105], ["O", 0.9272, 0.0226, 0.9298], ["Ti", 0.2065, 0.1171, 0.1287], ["Ti", 0.3732, 0.4797, 0.4827], ["O", 0.3553, 0.1937, 0.6055], ["O", 0.7283, 0.5342, 0.9197], ["O", 0.095, 0.8525, 0.8739], ["O", 0.7848, 0.1586, 0.1564], ["Ti", 0.6257, 0.8092, 0.1309], ["O", 0.783, 0.9383, 0.6211], ["Ti", 0.5923, 0.4974, 0.0229], ["Ti", 0.0811, 0.4876, 0.3929], ["O", 0.7172, 0.4544, 0.5927], ["O", 0.0866, 0.165, 0.7878], ["O", 0.7453, 0.9155, 0.0756], ["O", 0.0602, 0.3252, 0.3463], ["O", 0.2494, 0.7497, 0.297], ["O", 0.6006, 0.107, 0.0327], ["O", 0.5805, 0.9476, 0.2349], ["Ti", 0.6224, 0.597, 0.311], ["O", 0.5388, 0.2413, 0.2675], ["O", 0.9036, 0.3722, 0.149], ["Ti", 0.9884, 0.2842, 0.7411], ["O", 0.599, 0.2634, 0.7537], ["Ti", 0.7725, 0.3128, 0.2233], ["O", 0.1836, 0.4236, 0.0133], ["O", 0.0779, 0.4102, 0.7657], ["O", 0.9843, 0.9609, 0.6904], ["O", 0.9986, 0.7982, 0.2258], ["O", 0.9443, 0.0939, 0.4539], ["Ti", 0.4981, 0.9031, 0.3841], ["Ti", 0.6967, 0.2989, 0.6161], ["Ti", 0.9517, 0.263, 0.4639], ["Ti", 0.9415, 0.9579, 0.5217], ["O", 0.1647, 0.9998, 0.2351], ["Mg", 0.3483, 0.9902, 0.8636], ["O", 0.2022, 0.0461, 0.9737], ["O", 0.3453, 0.7947, 0.7041], ["O", 0.8192, 0.285, 0.3803], ["O", 0.8518, 0.2507, 0.6322], ["O", 0.5795, 0.6089, 0.1412], ["O", 0.3655, 0.8581, 0.4888], ["Ti", 0.7755, 0.0623, 0.028], ["O", 0.2131, 0.5103, 0.4825], ["Ti", 0.7295, 0.7897, 0.5667], ["O", 0.2546, 0.6, 0.8794], ["O", 0.139, 0.7746, 0.6508]]}, "run_times": ["r²SCAN and HSE06 on the channel's crystal in our DFT code (8 atoms): 28 s on 16 vCPUs (AMD EPYC).", "melt and quench of the insulator on the channel with PET-MAD, 10 runs (245 atoms): 713 to 1,335 s each on 16 vCPUs (AMD EPYC, Intel Xeon).", "r²SCAN relaxation of the stack in our DFT code, 10 runs (245 atoms): 206 to 483 s each on 16 vCPUs (AMD EPYC, Intel Xeon).", "melt, quench and vibrations of the glass with PET-MAD, on its energy's gradient, 6 runs (107 atoms): 3,519 to 4,189 s each on 4 vCPUs (AMD EPYC).", "r²SCAN relaxation of the glass in our DFT code, 6 runs (107 atoms): 261 to 905 s each on 16 vCPUs (AMD EPYC, Intel Xeon).", "levels of the glass in our DFT code, once with HSE06 and twice with dielectric-dependent PBE0, 6 runs (107 atoms): 332 to 819 s each on 16 vCPUs (AMD EPYC, Intel Xeon)."]}